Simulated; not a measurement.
{"formula": "CaNd2Po4", "space_group": "P2/m", "property": "effective masses", "method": {"name": "r²SCAN+rVV10 without spin–orbit coupling or phonons, as the bare bands' conductivity masses, averaged over each edge's carriers at 300 K", "program": "Our DFT code and BoltzTraP2 26.3.1", "known_error": "We have no test with 4f electrons in the core, and in our tests on two lead chalcogenides, of whose gaps spin–orbit coupling takes much, masses without it were about four times the measured ones or more."}, "notes": ["A carrier's mass is the harmonic mean over directions.", "The distance to the next band is the least at one k-point, among the states within 0.1 eV of the edge.", "Spin–orbit coupling on its heavy atoms can change the masses markedly.", "Real 4f levels, which are left out, can lie within the gap, and then take the place of a band edge.", "The remaining notes are on the crystal's structure and ground state.", "Nearly all the compounds of Po from which the hull is built are copies of like elements' compounds, so a missing competing phase is likelier than usual.", "Nd is calculated as trivalent, with its 4f electrons held in the core, so their moment and levels are left out. Its PAW file is pslibrary's, regenerated with an added f projector that was set by agreement with VASP.", "Without spin–orbit coupling, the gap in r²SCAN+rVV10 of a compound of Pb, Bi or Po can be far wider than the real one, as it is in PbTe and Bi₂Te₃."], "caution": "Some of these results are doubtful; see the notes after them.", "structure": {"cell": {"a": 7.858, "b": 4.577, "c": 7.85, "beta": 108.37}, "sites": [["Ca", "1a", 0, 0, 0], ["Nd", "1e", 0.5, 0.5, 0], ["Nd", "1g", 0.5, 0, 0.5], ["Po", "2m", 0.2474, 0, 0.7474], ["Po", "2n", 0.2414, 0.5, 0.2589]], "relaxed_in": "r²SCAN+rVV10", "starting_structure": "a calculated one, made by putting other elements into a structure from the Materials Project or the Crystallography Open Database, with its cell estimated from like compounds, by learned potentials and a fit to DFT's volumes"}, "values": {"electron_mass_mₑ": 0.35, "electron_masses_by_direction_mₑ": {"along b": 0.23, "along [101]": 0.28, "along [10−1]": 1.9}, "electron_density_of_states_mass_mₑ": 0.52, "effective_density_of_conduction_states_at_300_K_per_cm3": 9.5e+18, "conduction_bottom_at": "Γ", "distance_to_the_next_conduction_band_eV": 0.05, "hole_mass_mₑ": 0.48, "hole_masses_by_direction_mₑ": {"along b": 0.41, "at 3° from the normal to the ab plane": 0.5, "at 3° from a": 0.54}, "hole_density_of_states_mass_mₑ": 0.63, "effective_density_of_valence_states_at_300_K_per_cm3": 1.3e+19, "valence_top_at": "Γ", "distance_to_the_next_valence_band_eV": 0.0}, "ground_state": {"method": "r²SCAN+rVV10", "program": "our DFT code", "energy_above_hull_meV_per_atom": 38, "magnetic_order_without_4f_moments": "none"}, "notes_on_the_results": {"notes": ["Spin–orbit coupling, which is left out, may take much of so narrow a gap or invert it, which would make these masses false.", "The remaining notes are on the crystal's structure and ground state.", "Another structure of this formula, one built by analogy with a form of CaNd₂Te₄, in space group I-42d, lies 8 meV per atom below the crystal.", "A further run in VASP shows that spin–orbit coupling may open, close or invert a gap in the ground state."]}, "run_times": {"this_property": ["Our DFT code, r²SCAN+rVV10 single point with band energies, 6 runs (7 atoms, 96 k-points): from 16 s (bands at 72 k-points) to 93 s (bands at 320 k-points) on 16 vCPUs, summing to 3.5 min.", "BoltzTraP2, band interpolation and Boltzmann transport (7 atoms, 5 bands, 628 irreducible k-points): 24 s on 4 vCPUs (AMD EPYC).", "Together these used 58 vCPU-minutes."]}}